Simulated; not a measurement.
{"formula": "Fe2Rh3Cu", "space_group": "P-3m1", "property": "orbital make-up of the electronic states", "method": {"name": "r²SCAN, with Löwdin's projections of the states", "program": "our DFT code", "known_error": "In our tests on 61 crystals, our DFT code and VASP agreed within 0.05 eV on a centre and 1 point on a share nine times in ten, but another choice of orbitals often changes a share by 10 to 60% of itself, and typically moves a centre by 0.1 eV, or by 0.3 for an early metal's d and 0.7 for a metal's p."}, "notes": ["Our DFT code projects the states on free atoms' orbitals, made orthogonal by Löwdin's method, and our own script averages over energy, so counts and shares are approximate.", "A shell's centre is the mean energy of the middle 80% of its filled states, over all its element's atoms, and its marks are the means around their 10% and 90% points. Its count includes its share of the bonds, so a formally empty shell has one too.", "Energies are from the Fermi level, and states are counted down to −12 eV. A shell may have gaps between its marks, so its centre is a mean and needn't be a level. Weight in a distant band can pull a mark far out, and the centre too.", "Densities of states are of both spins, and are converged to about 5%, except beside narrow peaks and in dips. Those at the Fermi level are averaged over about 0.1 eV, so beside a steep edge they take in its tail.", "The rest of the states lies in shells that aren't named, such as most elements' outer s, or in no orbital, as between the atoms. Most metals' empty p shells aren't projected on, so their neighbours' counts and shares take in part of that weight.", "The remaining notes are on the crystal's structure and ground state.", "r²SCAN puts the magnetic metals Cr, Fe and Co too low in energy beside many of their compounds, so one that has been made can seem unstable, most of all where that element is among its competing phases.", "r²SCAN can give a metal moments that are too large, or that the real one lacks, and can choose the wrong order."], "caution": "The crystal's structure or ground state is in some doubt; see the notes after the results.", "structure": {"cell": {"a": 4.207, "c": 10.305}, "sites": [["Fe", "1a", 0, 0, 0], ["Fe", "1b", 0, 0, 0.5], ["Fe", "2d", "1/3", "2/3", 0.1748], ["Rh", "2c", 0, 0, 0.2467], ["Rh", "2d", "1/3", "2/3", 0.4186], ["Rh", "2d", "1/3", "2/3", 0.9201], ["Cu", "2d", "1/3", "2/3", 0.668]], "relaxed_in": "r²SCAN", "starting_structure": "a guess, made by putting other elements into another crystal's structure, and relaxing or resizing it with learned potentials"}, "values": {"filled_shells": {"Fe 3d": {"electrons_per_atom": 6.4, "centre_eV": -3.54, "lower_mark_eV": -5.3, "upper_mark_eV": -1.2}, "Rh 4d": {"electrons_per_atom": 8.4, "centre_eV": -2.58, "lower_mark_eV": -4.9, "upper_mark_eV": -0.6}, "Cu 3d": {"electrons_per_atom": 9.7, "centre_eV": -2.37, "lower_mark_eV": -4.0, "upper_mark_eV": -0.8}}, "states_at_the_fermi_level_per_eV_per_atom": 0.63, "mean_states_per_eV_per_atom_in_ranges_from_the_fermi_level": {"−1.5 to 0 eV": 1.35, "−0.3 to 0 eV": 0.81, "0 to 0.3 eV": 0.38, "0 to 1.5 eV": 0.63}, "shares_at_the_fermi_level_percent": {"Rh 4d": 48, "Fe 3d": 19, "Cu 3d": 14, "the rest": 19}, "states_at_the_fermi_level_per_eV_per_atom_of_its_element": {"Fe 3d": 0.37, "Rh 4d": 0.61, "Cu 3d": 0.52}}, "ground_state": {"method": "r²SCAN", "program": "our DFT code", "energy_above_hull_meV_per_atom": 17, "magnetic_order": "ferromagnetic"}, "notes_on_the_results": {"notes": ["Within 1.5 eV of the Fermi level the density of states, per eV and atom and averaged over about 0.1 eV, is highest (1.89) at the lower end of that range. Within 1.5 eV of the Fermi level it is lowest (0.22) at +0.40 eV.", "The remaining notes are on the crystal's structure and ground state.", "The ground state leaves out spin–orbit coupling, which is strong on Rh, and can change or remove the moments, and with them the order and any gap."]}, "run_times": {"this_property": ["Our DFT code, r²SCAN single point with density of states (12 atoms, 400 k-points, 2,268-point k-mesh for the density of states, spin-polarised): 55 s on 16 vCPUs (AMD EPYC)."]}}